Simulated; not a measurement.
{"formula": "BeTe", "space_group": "F-43m", "property": "effective masses", "method": {"name": "r²SCAN without spin–orbit coupling or phonons, as the bare bands' conductivity masses, averaged over each edge's carriers at 300 K", "program": "The DFT code and BoltzTraP2 26.3.1", "known_error": "In our tests against HSE06 with spin–orbit coupling, r²SCAN's mean masses were 8% off for the electrons of 12 semiconductors and 13% off for the holes of nine, which were mostly too light."}, "notes": ["The distance to the next band is the least at one k-point, among the states within 0.1 eV of the edge.", "Spin–orbit coupling on its heavy atoms can change the masses markedly.", "Spin–orbit coupling splits a degenerate valence top, and in our tests on nine cubic crystals made the holes' density-of-states mass 1.8 times lighter.", "The remaining notes are on the crystal's structure and ground state.", "The gap in r²SCAN is typically 20 to 30% too narrow, by our tests.", "With spin–orbit coupling a gap in r²SCAN is usually too narrow, so it needn't be nearer the real one than the gap without."], "values": {"electron_mass_mₑ": 0.38, "electron_density_of_states_mass_mₑ": 1.1, "effective_density_of_conduction_states_at_300_K_per_cm3": 2.8e+19, "conduction_bottom_at": "X", "distance_to_the_next_conduction_band_eV": 0.63, "hole_mass_mₑ": 0.41, "hole_density_of_states_mass_mₑ": 1.4, "effective_density_of_valence_states_at_300_K_per_cm3": 4.1e+19, "valence_top_at": "Γ", "distance_to_the_next_valence_band_eV": 0.0}, "structure": {"cell": {"a": 5.658}, "sites": [["Be", "4a", 0, 0, 0], ["Te", "4c", 0.25, 0.25, 0.25]], "relaxed_in": "r²SCAN", "starting_structure": "a calculated one from the Materials Project"}, "ground_state": {"method": "r²SCAN", "program": "dft", "energy_above_hull_meV_per_atom": 0, "magnetic_order": "none"}, "notes_on_the_results": {"notes": ["Three bands meet at the valence top."]}, "run_times": {"this_property": ["r²SCAN single point with band energies, 6 runs (2 atoms, 6×6×6 k-mesh): from 1 s (bands at 47 k-points) to 3 s (bands at 320 k-points) on 4 vCPUs (AMD EPYC), summing to 12 s.", "BoltzTraP2, band interpolation and Boltzmann transport (2 atoms, 4 bands, 590 irreducible k-points): 56 s on 4 vCPUs (AMD EPYC).", "Together these used 4.5 vCPU-minutes."]}}